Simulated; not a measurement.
{"formula": "CuMgCoO4", "space_group": "Imma", "property": "effective masses", "method": {"name": "r²SCAN+U without spin–orbit coupling or phonons, as the bare bands' conductivity masses, averaged over each edge's carriers at 300 K", "program": "The DFT code and BoltzTraP2 26.3.1", "known_error": "We have no test on magnets, whose masses depend strongly on the functional and the U."}, "notes": ["A carrier's mass is the harmonic mean over directions.", "The distance to the next band is the least at one k-point, among the states within 0.1 eV of the edge.", "The moments are held in their order, which a real crystal may have lost at 300 K. Another order, even of nearly the same energy, can halve or double a heavy mass.", "Values are capped at 50 mₑ. A heavier mass is only rough, and the interpolation's noise can make it far too light.", "These masses can depend strongly on the U, and with the same U two codes differed by a quarter in one of our tests. Real carriers in such a crystal may hop as small polarons, which are left out.", "The remaining notes are on the crystal's structure and ground state.", "r²SCAN binds monovalent Cu in oxides too weakly against divalent Cu and the metal, by about 0.1 eV for each Cu atom in our test against measurement. So it makes Cu₂O unstable against CuO and Cu, though the real one is stable.", "r²SCAN+U can choose the wrong magnetic order, or give one to a crystal that really has none."], "caution": "Some of these results are doubtful; see the notes after them.", "structure": {"cell": {"a": 5.76, "b": 5.805, "c": 8.208}, "sites": [["Cu", "4a", 0, 0, 0], ["Mg", "4e", 0, 0.25, 0.6238], ["Co", "4c", 0.25, 0.25, 0.25], ["O", "8h", 0, 0.0302, 0.2419], ["O", "8i", 0.2303, 0.25, 0.0181]], "relaxed_in": "r²SCAN+U (U = 2.3 eV on Co)", "starting_structure": "a calculated one from the Alexandria database"}, "values": {"electron_mass_mₑ": 1.7, "electron_masses_by_direction_mₑ": {"along b": 1.1, "along a": 1.3, "along c": 9.3}, "electron_density_of_states_mass_mₑ": 3.1, "effective_density_of_conduction_states_at_300_K_per_cm3": 1.4e+20, "distance_to_the_next_conduction_band_of_its_spin_eV": 0.0, "hole_mass_mₑ": 2.3, "hole_masses_by_direction_mₑ": {"along b": 0.79, "along c": 33, "along a": "over 50"}, "hole_density_of_states_mass_mₑ": 6.1, "effective_density_of_valence_states_at_300_K_per_cm3": 3.8e+20, "distance_to_the_next_valence_band_of_its_spin_eV": 0.22}, "ground_state": {"method": "r²SCAN+U", "program": "dft", "energy_above_hull_meV_per_atom": 8, "magnetic_order": "antiferromagnetic"}, "notes_on_the_results": {"notes": ["Holes: 0.79 mₑ along b, 33.0 along c and 64 along a, with a harmonic mean of 2.30. Their density-of-states mass, with all bands and valleys, is 6.09 mₑ. At the edge's own wavevector, the next band of its spin lies 0.60 eV lower. Among the states within 0.1 eV of the edge, that vertical distance falls to about 0.22 eV.", "The gap of these bands, 0.86 eV, is well under HSE06's, 2.26, but HSE06 can overstate the gaps of such compounds, so either may be the nearer.", "The magnetic cell is twice as large as the crystal's primitive cell. That folds the bands, so the next band can be the same one, brought from another wavevector.", "The remaining notes are on the crystal's structure and ground state.", "The crystal has moments on Cu, which has no U, and in our tests on such compounds the gap in r²SCAN+U was typically a third of HSE06's."]}, "run_times": {"this_property": ["r²SCAN+U single point with band energies, 7 runs (28 atoms, 150 k-points, spin-polarised): from 19 s (bands at 2 k-points) to 97 s (bands at 320 k-points) on 16 vCPUs (AMD EPYC), summing to 7.6 min.", "BoltzTraP2, band interpolation and Boltzmann transport (28 atoms, 14 bands, 693 irreducible k-points): 22 s on 4 vCPUs (Intel Xeon).", "Together these used 2.0 vCPU-hours."]}}